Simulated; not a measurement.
{"formula": "Cs2HgSe2", "space_group": "Pbam", "property": "relaxed structure and ground state", "method": {"name": "r²SCANh", "program": "dft", "in_general": "The crystal is relaxed with density functional theory in a plane-wave PAW code, using r²SCANh, a hybrid of r²SCAN with a tenth of exact exchange, with spin. DFT starts from a learned potential's guess (PET-MAD or PET-OMat) where that lies near the starting structure, and from the starting structure too where the guess goes far. A few collinear magnetic orders are tried wherever a moment survives, and the relaxation keeps the starting symmetry unless such an order lowers it. All this is at 0 K, for perfectly ordered crystals, without zero-point energy, spin–orbit coupling, a Hubbard U or long-range dispersion forces. Here r²SCAN relaxes each crystal first and searches its magnetic orders. r²SCANh then relaxes it again on a coarser k-mesh, and its energy is corrected to the usual mesh by the change that r²SCAN shows between the two. That leaves an error of about 2 meV per atom in an insulator, and up to 20 in a metal. Where both functionals give a crystal no moments and a gap of over 0.15 eV, and r²SCAN shows that the coarser mesh displaces its structure, that is corrected in the same way."}, "values": {"volume_Å3_per_atom": 41.71, "density_g_per_cm3": 4.97, "formation_energy_eV_per_atom": -1.077, "band_gap_eV": 2.85, "least_direct_gap_eV": 2.88, "magnetic_order": "none"}, "structure": {"cell": {"a": 8.315, "b": 10.469, "c": 4.792}, "sites": [["Cs", "4g", 0.1068, 0.3333, 0], ["Hg", "2b", 0, 0, 0.5], ["Se", "4h", 0.2328, 0.5935, 0.5]], "relaxed_in": "r²SCANh", "starting_structure": "a measured one from the Crystallography Open Database", "before_relaxation": {"space_group": "Pbam", "cell": {"a": 8.185, "b": 10.33, "c": 4.711}, "sites": [["Cs", "4g", 0.1078, 0.3331, 0], ["Hg", "2b", 0, 0, 0.5], ["Se", "4h", 0.2302, 0.5944, 0.5]]}}, "measured": ["Measured at 100 K: a = 8.185 Å, b = 10.330 Å and c = 4.711 Å (Donsbach and Dehnen, Inorganic Chemistry Frontiers, 2016; COD 4349600). The relaxed volume is 4.7% larger. In the measured cell, the relaxed fractional coordinates put every atom within 0.03 Å of its measured place."], "notes_on_the_results": {"notes": ["Relaxed Cs₂HgSe₂: space group Pbam, 10 atoms in the primitive cell, 41.71 Å³ per atom, 4.97 g/cm³", "Neighbours: Cs has 6 Se (2 at 3.72 and 4 at 3.78 Å) [distorted CsSe₆ trigonal prism]. Hg has 2 Se at 2.43 Å (180° apart). Se has 1 Hg at 2.43 Å and 6 Cs (2 at 3.72 and 4 at 3.78 Å). The shortest Cs–Cs distance is 3.92 Å.", "Formation energy: −1.077 eV per atom, from bcc Cs (space group Im-3m), bcc Hg (space group Im-3m; r²SCANh puts this form 12 meV per atom lower than α-Hg) and trigonal Se (space group P3_121).", "Magnetism: no moments.", "r²SCAN had relaxed the crystal to 41.80 Å³ per atom.", "Band gap (r²SCANh): 2.85 eV, indirect, from a point near k = (0.39, 0, 0) to Γ. At their nearest, the two edges' k-points lie 0.29 Å⁻¹ apart. The least direct gap is 2.88 eV, at Γ. On this structure r²SCAN's gap is 2.29 eV, and its least direct gap is 2.32 eV. Here k is in the reciprocal axes of the conventional cell."]}, "run_times": {"this_calculation": ["r²SCAN single point, 3 runs (10 atoms): from 7 s (16 k-points) to 16 s (45 k-points, spin-polarised) on 4 vCPUs (AMD EPYC), summing to 35 s.", "r²SCAN relaxation (10 atoms, 45 k-points, 6 steps): 17 s on 4 vCPUs (AMD EPYC).", "r²SCAN relaxation (10 atoms, 96 k-points, 2 steps): 20 s on 16 vCPUs (Intel Xeon).", "r²SCANh relaxation (10 atoms, 16 k-points, 4 steps): 54 s on 16 vCPUs (Intel Xeon).", "r²SCAN single point with band energies (10 atoms, 45 k-points, bands at 62 k-points): 13 s on 16 vCPUs (Intel Xeon).", "r²SCAN single point with band energies, 2 runs (10 atoms, 45 k-points): 8 s (bands at 7 k-points) and 10 s (bands at 15 k-points) on 4 vCPUs (AMD EPYC).", "r²SCANh single point with band energies (10 atoms, 45 k-points, bands at 3 k-points): 49 s on 16 vCPUs (Intel Xeon).", "Together these used 41 vCPU-minutes."]}}